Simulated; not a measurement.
{"formula": "ScPd2Zn3", "space_group": "P6/mmm", "property": "relaxed structure and formation energy", "method": {"name": "r²SCAN", "program": "dft", "known_error": "On alloys and other crystals with few anions or none in our tests, it missed measured formation enthalpies by 0.05 eV per atom and volumes by 1.5% on average. Its competing phases and elements may have used any of our builds. Put on one zero, their energies agreed within 0.13 meV per atom in nine of ten, but about one magnetic run in fifty ended in another state."}, "notes": ["A learned potential took the relaxation's first steps, and DFT finished it. No distortion of lower symmetry was looked for, except any that an order of spins or orbitals brings, so the crystal may be unstable against one.", "The hull is built from a list of measured and predicted phases of these elements, in the same method. Most of those were relaxed by a learned potential and then loosely by DFT, which in a few left the potential's cell as it was.", "In our tests the cohesive energies of 22 transition metals missed by 0.4 eV per atom on average, and a compound carries its elements' errors in proportion.", "The states at the Fermi level are averaged over about 0.1 eV.", "The formation energy is relative to hcp Sc (ferromagnetic in r²SCAN, unlike the real metal; the moments lower that metal by about 40 meV per Sc atom), fcc Pd (ferromagnetic in r²SCAN, unlike the real metal; the moments lower that metal by about 10 meV per Pd atom) and hcp Zn.", "Our list of phases has no other structure of this formula, so none was compared."], "values": {"formation_energy_eV_per_atom": -0.589, "energy_above_hull_meV_per_atom": 5, "cohesive_energy_eV_per_atom": 3.36, "band_gap_eV": 0.0, "states_at_fermi_level_per_eV_per_atom": 0.53, "unenhanced_sommerfeld_coefficient_mJ_per_K2_per_mol_of_atoms": 1.25, "density_g_per_cm3": 7.85, "volume_Å3_per_atom": 16.0, "magnetic_order": "none", "dimensions_of_bonding": 3, "is_polar": false, "nearest_neighbours_Å": {"Zn–Zn": 2.54, "Pd–Zn": 2.61, "Sc–Pd": 2.93}, "neighbours": {"Sc": "6 Pd at 2.93 Å and 12 Zn at 3.33 Å", "Pd": "6 Zn at 2.61 Å, 3 Sc at 2.93 Å and 3 Pd at 2.93 Å", "Zn": "4 Zn at 2.54 Å, 4 Pd at 2.61 Å and 4 Sc at 3.33 Å [distorted icosahedron]"}, "lowest_mixture_of_other_formulas": [{"formula": "ScPdZn", "space_group": "Cmcm", "share_of_atoms": 0.5, "formation_energy_eV_per_atom": -0.739, "structure_is_from": "the Materials Project"}, {"formula": "PdZn3", "space_group": "I4/mmm", "share_of_atoms": 0.333, "formation_energy_eV_per_atom": -0.376, "structure_is_from": "the Materials Project"}, {"formula": "PdZn", "space_group": "P4/mmm", "share_of_atoms": 0.167, "formation_energy_eV_per_atom": -0.596, "structure_is_from": "the Materials Project"}], "energy_above_that_mixture_meV_per_atom": 5}, "structure": {"cell": {"a": 5.071, "c": 4.31}, "sites": [["Sc", "1a", 0, 0, 0], ["Pd", "2c", "1/3", "2/3", 0], ["Zn", "3g", 0.5, 0, 0.5]], "relaxed_in": "r²SCAN", "before_relaxation": {"source": "a calculated one from the Alexandria database", "space_group": "P6/mmm", "cell": {"a": 5.123, "c": 4.36}, "sites": [["Sc", "1a", 0, 0, 0], ["Pd", "2c", "1/3", "2/3", 0], ["Zn", "3g", 0.5, 0, 0.5]]}}, "notes_on_the_results": {"notes": ["No lower state came from starting with parallel or opposed spins."]}, "run_times": {"relaxation_and_ground_state": ["The learned potential PET-MAD, first guess at the structure, which DFT may not use (6 atoms): 12 s on 4 vCPUs (AMD EPYC).", "r²SCAN single point, 10 runs: from 5 s (6 atoms, 392 k-points, light settings) to 43 s (12 atoms, 192 k-points, spin-polarised, light settings) on 4 vCPUs (AMD EPYC), summing to 2.4 min.", "r²SCAN relaxation (6 atoms, 576 k-points, 5 steps): 11 s on 4 vCPUs (AMD EPYC).", "r²SCAN single point with band energies (6 atoms, 576 k-points, bands at 192 k-points): 11 s on 4 vCPUs (AMD EPYC).", "Together these used 12 vCPU-minutes."]}}